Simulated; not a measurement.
{"formula": "KTlFeBr5", "space_group": "C2/c", "property": "electric field gradients and quadrupole couplings", "method": {"name": "r²SCAN+U+rVV10 (U = 2.5 eV on Fe)", "program": "dft", "known_error": "In our tests on 74 crystals, none a known magnet or with a U, 83 quadrupole couplings lay typically 10% from the measured ones, but small ones can be far off, and in four salts with nearly degenerate d orbitals Fe's Mössbauer splittings were mostly 1.6 to 3 times too large."}, "notes": ["The gradients are for atoms at rest. Vzz is the tensor's principal value of largest size. A coupling is the size of eQVzz/h, for the isotope's tabulated quadrupole moment Q (Stone, IAEA, INDC(NDS)-0833, 2021). A site's number counts its element's sites in the structure's order.", "Spin–orbit coupling is left out, which can move the gradients at and beside Tl. In our tests it moved some heavy elements' by next to nothing, and Bi's in Bi₂Se₃ by over half.", "We haven't compared a gradient at Tl with measurement, so the known error doesn't cover it.", "The gradients are those of the magnetic state, whose order, uneven filling of the orbitals or slight distortion can give a site a gradient or an asymmetry that the structure's symmetry forbids. Where it makes a site's atoms differ, the largest is given. An NQR line leaves out the hyperfine field of that order, which would split it.", "The remaining notes are on the crystal's structure and ground state.", "In our tests on five chlorides and bromides, the gap in r²SCAN with a U was up to 1.5 eV too narrow.", "r²SCAN+U+rVV10 can choose the wrong magnetic order, or give one to a crystal that really has none."], "caution": "Some of these results are doubtful; see the notes after them.", "values": {"sites": {"K": {"Vzz_1e21_V_per_m2": -2.32, "asymmetry": 0.18, "isotope": "39K", "quadrupole_coupling_size_MHz": 3.38, "highest_NQR_line_MHz": 1.7}, "Tl": {"Vzz_1e21_V_per_m2": -22.2, "asymmetry": 0.56}, "Fe": {"Vzz_1e21_V_per_m2": 2.7, "asymmetry": 0.53}, "Br1": {"Vzz_1e21_V_per_m2": -8.2, "asymmetry": 0.94, "Vzz_axis": "at 90° to its shortest bond (to Tl)", "isotope": "79Br", "quadrupole_coupling_size_MHz": 61.2, "highest_NQR_line_MHz": 34.8}, "Br2": {"Vzz_1e21_V_per_m2": 20.5, "asymmetry": 0.16, "Vzz_axis": "towards a neighbouring Fe", "isotope": "79Br", "quadrupole_coupling_size_MHz": 153, "highest_NQR_line_MHz": 76.7}, "Br3": {"Vzz_1e21_V_per_m2": 20.9, "asymmetry": 0.24, "Vzz_axis": "towards a neighbouring Fe", "isotope": "79Br", "quadrupole_coupling_size_MHz": 156, "highest_NQR_line_MHz": 78.8}}}, "structure": {"cell": {"a": 10.772, "b": 15.262, "c": 7.845, "beta": 122.14}, "sites": [["K", "4c", 0.25, 0.25, 0], ["Tl", "4e", 0, 0.0888, 0.25], ["Fe", "4e", 0, 0.395, 0.25], ["Br", "4e", 0, 0.8933, 0.25], ["Br", "8f", 0.0717, 0.2967, 0.5222], ["Br", "8f", 0.1979, 0.4804, 0.3083]], "relaxed_in": "r²SCAN+U+rVV10 (U = 2.5 eV on Fe)", "starting_structure": "a calculated one from the Alexandria database"}, "ground_state": {"method": "r²SCAN+U+rVV10", "program": "dft", "energy_above_hull_meV_per_atom": 77, "magnetic_order": "antiferromagnetic"}, "notes_on_the_results": {"notes": ["By Löwdin's projections, Br1's p orbital along the axis of Vzz holds 1.92 electrons, and the two across it 1.83 each on average; Br2's p orbital along the axis of Vzz holds 1.73 electrons, and the two across it 1.90 each on average; Br3's p orbital along the axis of Vzz holds 1.70 electrons, and the two across it 1.87 each on average. These counts move charge from anions to cations, so they compare only between sites with like neighbours, and to about 0.03 electron. In our tests an imbalance of under 0.2 electron followed the gradient poorly.", "Where the asymmetry is near 1, Vzz's sign and axis say little.", "The remaining notes are on the crystal's structure and ground state.", "The crystal's relaxation moved far from the starting structure."]}, "run_times": {"this_property": ["r²SCAN+U+rVV10 single point with electric field gradients (16 atoms, 80 k-points, spin-polarised): 79 s on 16 vCPUs (Intel Xeon).", "r²SCAN+U+rVV10 single point (16 atoms, 80 k-points, spin-polarised): 92 s on 16 vCPUs (Intel Xeon).", "Together these used 46 vCPU-minutes."]}}